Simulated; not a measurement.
{"formula": "CoRhPt6", "space_group": "P4/mmm", "property": "plasma frequency and Fermi velocity", "method": {"name": "r²SCAN", "program": "The DFT code and BoltzTraP2 26.3.1", "known_error": "In our tests on 28 metals, its plasma frequencies missed the measured ones by 13% in the median and were mostly too high, most of all in the magnets Fe and FeSn, at 1.7 and 2.6 times the measured."}, "notes": ["BoltzTraP2 interpolated the bands from 7500 irreducible k-points. The sums over the Fermi surface are at 300 K, without spin–orbit coupling. The plasma frequency is Drude's, unscreened. All electrons are taken to have one mean free path λ, which isn't calculated. Correlations that make electrons heavier are left out.", "These are the figures of the magnetic order that is given, and can change much with that order.", "The remaining notes are on the crystal's structure and ground state.", "r²SCAN puts the magnetic metals Cr, Fe and Co too low in energy beside many of their compounds, so one that has been made can seem unstable, most of all where that element is among its competing phases.", "The magnetic orders were compared without spin–orbit coupling, which is strong on Rh, and can change which is lowest.", "r²SCAN can give a metal moments that are too large, or that the real one lacks, and can choose the wrong order."], "structure": {"cell": {"a": 3.894, "c": 7.78}, "sites": [["Co", "1a", 0, 0, 0], ["Rh", "1b", 0, 0, 0.5], ["Pt", "1c", 0.5, 0.5, 0], ["Pt", "1d", 0.5, 0.5, 0.5], ["Pt", "4i", 0, 0.5, 0.2456]], "relaxed_in": "r²SCAN", "starting_structure": "a calculated one from the Alexandria database"}, "values": {"plasma_frequency_eV": 6.04, "rms_fermi_velocity_1e5_m_per_s": 4.46, "resistivity_times_mean_free_path_1e-16_ohm_m2": 6.87, "lowest_plasma_frequency_eV": 5.62, "highest_plasma_frequency_eV": 6.24, "resistivity_times_mean_free_path_along_best_axis_1e-16_ohm_m2": 6.57, "resistivity_times_mean_free_path_along_worst_axis_1e-16_ohm_m2": 7.53, "spin_polarisation_of_current_percent": 5}, "ground_state": {"method": "r²SCAN", "program": "dft", "energy_above_hull_meV_per_atom": 12, "magnetic_order": "ferromagnetic"}, "notes_on_the_results": {"notes": ["The plasma frequency is 6.24 eV in the ab plane and 5.62 along c, with a root mean square of 6.04.", "The resistivity times λ is 6.57 × 10⁻¹⁶ Ω m² in the ab plane and 7.53 along c, with a harmonic mean of 6.87.", "The mean plasma frequency is 4.37 eV for the majority spin and 4.17 eV for the minority spin, which add in squares. In these sums the two spins have 0.39 and 0.65 states per eV and atom, with root-mean-square velocities of 5.29 and 3.89 × 10⁵ m/s. With one relaxation time, the current's spin polarisation is 5%, in favour of the majority spin."]}, "run_times": {"this_property": ["r²SCAN single point with band energies, 33 runs (8 atoms, 810 k-points, spin-polarised): from 17 s (bands at 72 k-points) to 36 s (bands at 320 k-points) on 16 vCPUs (AMD EPYC), summing to 14 min.", "BoltzTraP2, band interpolation and Boltzmann transport, 5 runs (8 atoms, 23 bands): from 17 s (175 irreducible k-points) to 73 s (2,754 irreducible k-points) on 4 vCPUs (AMD EPYC), summing to 2.7 min.", "BoltzTraP2, band interpolation and Boltzmann transport (8 atoms, 23 bands, 7,500 irreducible k-points): 7.5 min on 32 vCPUs (AMD EPYC).", "Together these used 7.9 vCPU-hours."]}}